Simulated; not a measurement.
{"formula": "AgScSnS3", "space_group": "Cmcm", "property": "spin–orbit splittings at the band edges", "method": {"name": "r²SCAN with spin–orbit coupling", "program": "dft", "known_error": "In our tests on 11 semiconductors with no atom heavier than tellurium, r²SCAN's split-off energies were typically 5% under the measured ones (in Carrier and Wei, arXiv:cond-mat/0403409), while its gaps are usually too narrow, and its spin splittings have had only one test against measurement (Sakano et al., arXiv:1205.3005)."}, "notes": ["The bands, and so the gap, were made self-consistent with spin–orbit coupling, with no atom moved.", "The crystal has an inversion, which with time reversal keeps every level twofold, so no band's spins are split.", "Coordinates of k are in the reciprocal axes of the conventional cell.", "The remaining notes are on the crystal's structure and ground state.", "r²SCAN puts Cu's and Ag's filled d levels too high, so such a compound's gap is typically 0.6 to 1.1 eV too narrow, and can close."], "structure": {"cell": {"a": 3.763, "b": 14.116, "c": 10.175}, "sites": [["Ag", "4c", 0, 0.3369, 0.25], ["Sc", "4a", 0, 0, 0], ["Sn", "4c", 0, 0.6721, 0.25], ["S", "4c", 0, 0.0434, 0.25], ["S", "8f", 0, 0.3758, 0.0192]], "relaxed_in": "r²SCAN", "starting_structure": "a calculated one from the Open Quantum Materials Database"}, "values": {"r²SCAN_gap_without_the_coupling_eV": 1.17, "r²SCAN_gap_with_the_coupling_eV": 1.16, "valence_top_at": "Γ", "conduction_bottom_at": "near k = (0.47, 0.58, 0.5)", "valence_spin_splitting_meV": 0, "valence_spin_splitting_coefficient_α_eV_Å": 0, "conduction_spin_splitting_meV": 0, "conduction_spin_splitting_coefficient_α_eV_Å": 0}, "ground_state": {"method": "r²SCAN", "program": "dft", "energy_above_hull_meV_per_atom": 39, "magnetic_order": "none"}, "notes_on_the_results": {"notes": ["Without the coupling, neither edge is a threefold level that lies clear of the other bands, so no split-off energy is given."]}, "run_times": {"this_property": ["r²SCAN+SOC single point with band energies (12 atoms, 48 k-points, with a search for the band edges over many further k-points): 12 s on 16 vCPUs (AMD EPYC)."]}}